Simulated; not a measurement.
{"formula": "Sr4Mg", "space_group": "I4/m", "property": "Bader charges", "method": {"name": "r²SCAN, with Bader's analysis of the density", "program": "our DFT code", "known_error": "In our tests on over 100 crystals, our DFT code's and VASP's mean charges of an element differed by 0.01 e in the median, and by about 0.3 e at most, in perchlorates, where our DFT code's match a calculation with all the electrons."}, "notes": ["A Bader charge is not an oxidation state: in a salt it's usually smaller, and in an alloy it also counts how the atoms share the space.", "Our own script averages the atoms' charges, and gives any maximum of the density on a bond between two like atoms of a non-metal or metalloid to those atoms.", "Electrons between the atoms, as in an electride, count as an atom's unless the density has a maximum there."], "caution": "The crystal's structure or ground state is in some doubt; see the notes after the results.", "values": {"mean_charges_e": {"Sr": 0.57, "Mg": -2.3}, "mean_basin_volumes_Å3": {"Sr": 42.5, "Mg": 75.2}}, "structure": {"cell": {"a": 10.691, "c": 4.294}, "sites": [["Sr", "8h", 0.2333, 0.4255, 0], ["Mg", "2a", 0, 0, 0]], "relaxed_in": "r²SCAN", "starting_structure": "a calculated one from the Alexandria database"}, "ground_state": {"method": "r²SCAN", "program": "our DFT code", "energy_above_hull_meV_per_atom": 38, "magnetic_order": "none"}, "notes_on_the_results": {"notes": ["The remaining notes are on the crystal's structure and ground state.", "Another structure of this formula, one from Alexandria in space group I4/mmm, lies 15 meV per atom below the crystal."]}, "run_times": {"this_property": ["Our DFT code, r²SCAN single point with Bader charges (5 atoms, 375 k-points): 16 s on 4 vCPUs (AMD EPYC)."]}}